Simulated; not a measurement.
{"formula": "Sr8In2Sn", "space_group": "C2/m", "property": "magnetic moments under pressure", "method": {"name": "r²SCAN, from cells of slightly less and more volume with the shape and atoms relaxed, at 0 K", "program": "dft", "known_error": "In our tests of r²SCAN on three strongly magnetic metals, the net moment's fall with pressure was within 12% of the measured one in two of them, but three times too small in YFe₂, and in 29 crystals whose d ln m/d ln V was 1 or more, another meta-GGA found no magnetic order in half, and typically differed by a factor of two in the rest."}, "notes": ["The values leave out spin–orbit coupling."], "caution": "The crystal's structure or ground state is in some doubt; see the notes after the results.", "values": {"log_moment_slope_with_log_volume": 0.83, "hydrostatic_bulk_modulus_GPa": 19.4}, "structure": {"cell": {"a": 20.481, "b": 5.784, "c": 8.1, "beta": 109.66}, "sites": [["Sr", "4i", 0.0967, 0, 0.4424], ["Sr", "4i", 0.1657, 0, 0.9581], ["Sr", "4i", 0.2948, 0, 0.6936], ["Sr", "4i", 0.4727, 0, 0.2122], ["In", "4i", 0.3201, 0, 0.3027], ["Sn", "2a", 0, 0, 0]], "relaxed_in": "r²SCAN", "starting_structure": "a calculated one from the Alexandria database"}, "ground_state": {"method": "r²SCAN", "program": "dft", "energy_above_hull_meV_per_atom": 28, "magnetic_order": "ferromagnetic"}, "notes_on_the_results": {"notes": ["With 2% less and more volume (steps of 0.02 in ln V), and the shape and atoms relaxed, in the same magnetic order, the pressure changes by +0.40 and −0.37 GPa, which is a bulk modulus of 19.4 GPa. Each 1% of volume changes a by 0.48%, b by 0.20% and c by 0.21%, and the angles too.", "The integral of the spin density's size, which is 0.25 μB per atom, changes by −1.76% when squeezed and by +1.57% when stretched, so d ln m/d ln V is 0.83. The net moment changes by −0.004 and +0.003 μB per formula unit.", "The remaining notes are on the crystal's structure and ground state.", "DFT often gives a metal weak moments that the real one lacks, so this one's may not be real."]}, "run_times": {"this_property": ["r²SCAN relaxation in a fixed cell, 7 runs (11 atoms, 200 k-points, spin-polarised): from 36 s (2 steps) to 77 s (3 steps) on 16 vCPUs (AMD EPYC), summing to 6.9 min."]}}